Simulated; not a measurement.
{"title": "On MgCl₂(10-14), one Mg atom takes 1 NMe₂ in exchange for the surface's halide", "sort": "ligand exchange", "process": "A model of a step in thermal atomic layer etching. Materials and reagents are varied systematically, so this pair needn't be a known or workable etch.", "surface": "MgCl₂(10-14). The reacting atom is one of the top Mg atoms, chosen for its low coordination. It starts with 5 Cl as neighbours, of which no Cl is terminal.", "notation": "Each energy is that of its equation's right side less the left, so it's negative where energy is released. What isn't in square brackets is a gas. NMe₂ is dimethylamide.", "series": [{"series": "On chlorides, heavier halides and chlorinated surfaces, a metal atom takes 1 NMe₂ in exchange for the surface's halide", "what_changes": "the surface", "here": "MgCl₂(10-14)"}, {"series": "On the (10-14) face of a dichloride of the CdCl₂ type, a metal atom takes 1 NMe₂ in exchange for the surface's halide", "what_changes": "the compound", "here": "MgCl₂"}, {"series": "On MgCl₂(10-14), one Mg atom takes 1 of an anionic ligand in exchange for the surface's halide", "what_changes": "the ligand", "here": "NMe₂"}, {"series": "On MgCl₂(10-14), one Mg atom takes one NMe₂ after another", "what_changes": "their number", "here": 1}], "method": {"slab": "The slab was cut from the crystal, at r²SCAN+rVV10's lattice, as a stoichiometric and nonpolar one whose ending the learned potential PET-MAD chose. Both its sides were relaxed in r²SCAN+rVV10 before its lowest atoms were held. For this record DFT relaxed all but the 18 held atoms of the slab's 72 (Mg₂₄Cl₄₈), in a periodic cell of 13.03 by 13.03 Å at 113° (1.56 nm²) that is 27.5 Å high.", "dft": "Plane-wave PAW DFT in our DFT code, with a cutoff of 570 eV (around which the plane waves fade out), the Γ point alone, Gaussian smearing of 0.02 eV and a dipole correction. Each gas is one molecule in a box, at the same cutoff. Structures were converged on r²SCAN+rVV10's own forces, to 0.03 eV/Å unless a doubt says otherwise, by our optimiser, in which a learned potential only chooses the next point. Each energy is then a single point with a search for lower electronic states, magnetic ones included. The values in HSE06-D3(BJ), rev-vdW-DF2, RPBE and ωB97M-V are such single points on r²SCAN+rVV10's structures, and not those methods' own minima or saddles. RPBE has no dispersion term, so can put a state that dispersion binds, as it does a large adsorbed molecule, far too high.", "search": "Each changed surface was searched with the potential PET-MAD-S 1.6, learned from r²SCAN without spin, with D3(BJ) added, in 144 to 480 relaxations from random starts, short hot dynamics, ligands placed anew and hops of anions. Only forms in which every ligand is whole and bonded to the reacting atom, and no other metal atom has moved by over 1.6 Å, were counted. Those counts include a deeper search, from new starts and with more moves of anions, for the surface without its Mg atom and 2 Cl. The vacancy was also searched without the limit on moves, which gained 0.1 eV at most. Molecules' shapes and spins were searched with the learned potential OrbMol-v2. DFT relaxed the lowest one or few of each, and its own lowest is given. A lower form may exist.", "crystal": "The bulk crystal is MgCl₂ in the space group R-3m, relaxed in r²SCAN+rVV10, with a 7×7×7 mesh of k-points."}, "known_errors": ["This sort missed our check against the temperatures at which chlorosilanes and TiCl₄ begin to etch fluoride powders, which tests only an order. Over 17 cases, the energy of an atom's whole removal from one flat face in r²SCAN+rVV10 put 28 of 38 like pairs (74%) in the measured order, where the mark was 75% and chance gives 50%. Those cases rest on seven slabs, and no other ligand or sort of surface was tested.", "A search with twice the effort and another seed led DFT to a form of one of the changed surfaces over 0.1 eV lower in 11 of 46 repeated cases (by up to 1.33 eV). Those repeats were made without any deeper search. On halides, slabs with 1.5 to 2.1 times the atoms changed 12 cases' energies by 0.076 eV on average (2.1% of their mean size), and by at most 0.22. VASP, on the same structures and where it found the same total moments, changed 26 cases' energies by 0.035 eV on average (1.3% of their mean size), and by at most 0.18. A finer k-mesh changed 24 cases' energies by 0.007 eV on average (0.2% of their mean size), and by at most 0.08.", "With two or more ligands on the atom, one search alone can miss a far lower form. ", "Molecules and crystals passed our check of the changes between like cases, against measured or tabulated enthalpies, which include the vibrations that these energies lack. r²SCAN+rVV10's mean errors, with their shares of the enthalpies' mean size, were 0.17 eV (5%) for 19 sublimations of halides, 0.10 eV (9%) for 13 gaseous dimers and adducts, 0.31 eV (33%) for 9 gas reactions that each exchange two to four F for Cl (half of it from InF₃ alone) and 0.33 eV (35%) for 4 reactions that form gaseous acetylacetonates. In the first two groups its values mostly lie above the enthalpies. On r²SCAN+rVV10's structures the four shares were 4, 8, 50 and 52% in HSE06-D3(BJ); 11, 10, 39 and 46% in rev-vdW-DF2; 43, 42, 41 and 53% in RPBE; 4, 5, 35 and 24% in ωB97M-V.", "Energies are electronic ones, extrapolated to no smearing, with no zero-point, thermal or entropy terms and no spin–orbit coupling. They hold for this slab and coverage, and the slab's size wasn't varied for this case.", "These are differences between minima. No barrier was calculated, nor any decomposition of the ligands, and each gas is the one written molecule, though some would condense or form larger ones."], "values": [{"quantity": "energy to take up the last ligand from its acid", "definition": "[the starting surface] + HNMe₂ → [the surface with 1 NMe₂ on its Mg atom and 1 Cl fewer] + HCl", "eV": {"r²SCAN+rVV10": 1.15, "HSE06-D3(BJ)": 1.14, "rev-vdW-DF2": 1.04, "RPBE": 1.37, "ωB97M-V": 1.09}, "agreement": "The 4 methods with dispersion agree on the sign, and span 0.11 eV, or 10% of r²SCAN+rVV10's value. RPBE, without dispersion, has the same sign as r²SCAN+rVV10."}, {"quantity": "energy for the atom to leave with its ligands", "definition": "[the surface with 1 NMe₂ on its Mg atom and 1 Cl fewer] → [the surface without its Mg atom and 2 Cl] + MgCl(NMe₂)", "eV": {"r²SCAN+rVV10": 3.88, "HSE06-D3(BJ)": 3.96, "rev-vdW-DF2": 3.55, "RPBE": 2.2, "ωB97M-V": 3.92}, "agreement": "The 4 methods with dispersion agree on the sign, and span 0.41 eV, or 11% of r²SCAN+rVV10's value. RPBE, without dispersion, has the same sign as r²SCAN+rVV10."}, {"quantity": "energy for the atom to leave as its plain halide", "definition": "[the starting surface] → [the surface without its Mg atom and 2 Cl] + MgCl₂", "eV": {"r²SCAN+rVV10": 3.39, "HSE06-D3(BJ)": 3.48, "rev-vdW-DF2": 3.07, "RPBE": 1.98, "ωB97M-V": 3.39}, "agreement": "The 4 methods with dispersion agree on the sign, and span 0.41 eV, or 12% of r²SCAN+rVV10's value. RPBE, without dispersion, has the same sign as r²SCAN+rVV10."}, {"quantity": "energy of the whole removal from this site", "definition": "[the starting surface] + HNMe₂ → [the surface without its Mg atom and 2 Cl] + MgCl(NMe₂) + HCl", "eV": {"r²SCAN+rVV10": 5.03, "HSE06-D3(BJ)": 5.1, "rev-vdW-DF2": 4.58, "RPBE": 3.57, "ωB97M-V": 5.01}, "agreement": "The 4 methods with dispersion agree on the sign, and span 0.52 eV, or 10% of r²SCAN+rVV10's value. RPBE, without dispersion, has the same sign as r²SCAN+rVV10."}, {"quantity": "energy of the whole removal from the bulk crystal", "definition": "[one Mg atom's share of the bulk crystal] + HNMe₂ → MgCl(NMe₂) + HCl", "eV": {"r²SCAN+rVV10": 4.35, "HSE06-D3(BJ)": 4.41, "rev-vdW-DF2": 3.93, "RPBE": 3.11, "ωB97M-V": 4.32}, "agreement": "The 4 methods with dispersion agree on the sign, and span 0.48 eV, or 11% of r²SCAN+rVV10's value. RPBE, without dispersion, has the same sign as r²SCAN+rVV10."}], "states": {"about": "All of these are r²SCAN+rVV10's, unless a key names another method. An atom's number is its place in the cell, and a bonded neighbour is any atom within about 1.3 times the sum of the covalent radii. A slab's gap and edges are those of the whole thin slab at its k-points, surface states and underside included, so they aren't the material's own. Where a molecule has no bound empty level, its LUMO is a state of its box. The dipole is the whole cell's, and is positive where its positive end is on top. Numbers differ from state to state. Positions are those of the reacting atom, its ligands and their bonded neighbours, or of the atoms around a vacancy, with the vacuum along +z.", "each": [{"state": "the starting surface", "formula": "Mg₂₄Cl₄₈", "bonded_neighbours_Å": {"Mg24": "Cl66 2.39, Cl61 2.39, Cl48 2.44, Cl58 2.56, Cl59 2.56"}, "bonds_that_tie_it_to_the_surface_Å": {"Mg24": [2.39, 2.39, 2.44, 2.56, 2.56]}, "bader_charges_e": {"Mg24": 1.74}, "gap_eV": {"r²SCAN+rVV10": 6.11, "HSE06-D3(BJ)": 6.69}, "band_edges_from_the_vacuum_eV": {"r²SCAN+rVV10": {"highest_filled": -7.84, "lowest_empty": -1.73}, "HSE06-D3(BJ)": {"highest_filled": -8.43, "lowest_empty": -1.74}}, "dipole_e_Å": 0.01, "positions_Å": "Mg24 9.83 1.74 13.87; Cl48 9.98 1.96 11.45; Cl58 9.31 4.24 13.98; Cl59 12.34 2.24 13.98; Cl61 10.53 -0.49 14.39; Cl66 7.51 1.51 14.39"}, {"state": "the surface with 1 NMe₂ on its Mg atom and 1 Cl fewer", "formula": "Mg₂₄C₂H₆NCl₄₇", "bonded_neighbours_Å": {"Mg24": "N72 2.08, Cl61 2.43, Cl48 2.46, Cl58 2.57, Cl59 2.59"}, "bonds_that_tie_it_to_the_surface_Å": {"Mg24": [2.43, 2.46, 2.57, 2.59]}, "ligands'_bonds_to_metal_atoms_Å": ["NMe₂: N72–Mg23 2.08, N72–Mg24 2.08"], "rise_from_its_starting_place_Å": 0.14, "bader_charges_e": {"Mg24": 1.73, "N72": -1.42, "sum over the ligands": -0.83}, "gap_eV": {"r²SCAN+rVV10": 4.32, "HSE06-D3(BJ)": 5.02}, "band_edges_from_the_vacuum_eV": {"r²SCAN+rVV10": {"highest_filled": -5.89, "lowest_empty": -1.57}, "HSE06-D3(BJ)": {"highest_filled": -6.58, "lowest_empty": -1.57}}, "dipole_e_Å": 0.14, "positions_Å": "Mg23 7.03 3.83 14.01; Mg24 9.83 1.98 14.01; Cl48 9.97 2.03 11.56; Cl58 9.50 4.53 13.97; Cl59 12.40 2.32 14.01; Cl61 10.50 -0.31 14.50; N72 7.89 2.09 14.76; C73 7.99 2.25 16.22; C74 7.10 0.89 14.49; H75 8.47 1.38 16.69; H76 7.00 2.35 16.69; H77 8.58 3.14 16.48; H78 7.56 -0.01 14.91; H79 7.00 0.74 13.41; H80 6.09 0.96 14.90"}, {"state": "HNMe₂", "formula": "C₂H₇N", "bonded_neighbours_Å": {"H1": "N2 1.01"}, "bader_charges_e": {"H1": 0.34, "N2": -1.03}}, {"state": "HCl", "formula": "HCl", "bonded_neighbours_Å": {"H1": "Cl2 1.28"}, "bader_charges_e": {"H1": 0.29, "Cl2": -0.29}}, {"state": "the surface without its Mg atom and 2 Cl", "formula": "Mg₂₃Cl₄₆", "bonded_neighbours_Å": {"Cl46": "Mg20 2.39, Mg17 2.39", "Cl63": "Mg23 2.30, Mg17 2.50", "Cl57": "Mg15 2.29, Mg20 2.50", "Mg17": "Cl46 2.39, Cl63 2.50, Cl49 2.51, Cl56 2.58, Cl44 2.59, Cl32 2.61", "Mg23": "Cl63 2.30, Cl62 2.34, Cl56 2.39, Cl54 2.40", "Mg15": "Cl57 2.29, Cl59 2.34, Cl47 2.39, Cl58 2.40", "Cl56": "Mg23 2.39, Mg14 2.50, Mg17 2.58", "Mg14": "Cl44 2.46, Cl31 2.47, Cl40 2.47, Cl56 2.50, Cl41 2.53, Cl54 2.54"}, "gap_eV": {"r²SCAN+rVV10": 5.61, "HSE06-D3(BJ)": 6.21}, "dipole_e_Å": 0.23, "positions_Å": "Mg14 6.40 6.47 11.41; Mg15 13.34 -0.01 13.90; Mg17 9.42 4.27 11.63; Mg23 6.79 4.21 13.86; Cl46 9.98 1.95 11.47; Cl56 6.86 4.01 11.48; Cl57 12.39 2.07 14.11; Cl63 9.07 4.16 14.10"}, {"state": "MgCl(NMe₂)", "formula": "MgC₂H₆NCl", "bonded_neighbours_Å": {"Mg1": "N3 1.88, Cl2 2.18"}, "bader_charges_e": {"Mg1": 1.69, "Cl2": -0.86, "N3": -1.45}, "homo_lumo_gap_eV": {"r²SCAN+rVV10": 3.1, "HSE06-D3(BJ)": 3.66}, "positions_Å": "Mg1 8.71 7.51 8.22; Cl2 9.18 7.01 6.15; N3 8.31 7.95 10.01; C4 8.58 9.24 10.62; C5 7.69 7.06 10.97; H6 9.05 9.93 9.92; H7 9.26 9.15 11.49; H8 7.66 9.72 10.99; H9 7.48 6.08 10.53; H10 8.34 6.89 11.85; H11 6.74 7.46 11.35"}, {"state": "MgCl₂", "formula": "MgCl₂", "bonded_neighbours_Å": {"Mg1": "Cl3 2.17, Cl2 2.17"}, "bader_charges_e": {"Mg1": 1.7, "Cl3": -0.85}}]}, "run_times": ["r²SCAN+rVV10 relaxation in our DFT code, with the learned potential PET-MAD choosing the steps, 4 runs (69 to 80 atoms): 32 to 48 s each on 16 vCPUs (AMD EPYC).", "r²SCAN+rVV10 single point in our DFT code, with a search for lower electronic states, 4 runs (69 to 80 atoms): 41 to 187 s each on 16 vCPUs (AMD EPYC, Intel Xeon).", "search for low forms with the learned potential PET-MAD and D3(BJ), 5 runs (69 to 80 atoms): 420 to 1,214 s each on 16 vCPUs (AMD EPYC, Intel Xeon).", "search for low forms with the learned potential PET-MAD and D3(BJ) (72 atoms): 711 s on 32 vCPUs (AMD EPYC).", "rev-vdW-DF2 single point in our DFT code, with a search for lower electronic states, 4 runs (69 to 80 atoms): 30 to 47 s each on 16 vCPUs (AMD EPYC).", "RPBE single point in our DFT code, with a search for lower electronic states, 4 runs (69 to 80 atoms): 20 to 32 s each on 16 vCPUs (AMD EPYC, Intel Xeon).", "HSE06-D3(BJ) single point in our DFT code, with a search for lower electronic states, 3 runs (69 to 72 atoms): 12 to 16 s each on one H200.", "ωB97M-V single point in our DFT code, with a search for lower electronic states, 3 runs (69 to 72 atoms): 26 to 29 s each on one H200.", "HSE06-D3(BJ) single point in our DFT code, with a search for lower electronic states (80 atoms): 220 s on 16 vCPUs (AMD EPYC).", "ωB97M-V single point in our DFT code, with a search for lower electronic states (80 atoms): 1,694 s on 16 vCPUs (Intel Xeon).", "search for a molecule's low forms with the learned potential OrbMol-v2, 4 runs (2 to 11 atoms): 8 to 18 s each on 8 vCPUs (AMD EPYC).", "r²SCAN+rVV10 relaxation of a molecule in our DFT code, with the learned potential OrbMol-v2 choosing the steps, 4 runs (2 to 11 atoms): 13 to 48 s each on 16 vCPUs (AMD EPYC, Intel Xeon).", "r²SCAN+rVV10 single point of a molecule in our DFT code, with a search for lower electronic states, 4 runs (2 to 11 atoms): 36 to 120 s each on 8 vCPUs (AMD EPYC, Intel Xeon).", "rev-vdW-DF2 single point of a molecule in our DFT code, with a search for lower electronic states, 4 runs (2 to 11 atoms): 21 to 82 s each on 8 vCPUs (AMD EPYC, Intel Xeon).", "RPBE single point of a molecule in our DFT code, with a search for lower electronic states, 4 runs (2 to 11 atoms): 9 to 15 s each on 8 vCPUs (AMD EPYC).", "HSE06-D3(BJ) single point of a molecule in our DFT code, with a search for lower electronic states, 4 runs (2 to 11 atoms): 17 to 37 s each on 8 vCPUs (AMD EPYC).", "ωB97M-V single point of a molecule in our DFT code, with a search for lower electronic states, 3 runs (2 to 10 atoms): 52 to 83 s each on 8 vCPUs (AMD EPYC).", "a run of our DFT code that needed more memory (11 atoms): 26 s on 8 vCPUs (AMD EPYC).", "ωB97M-V single point of a molecule in our DFT code, with a search for lower electronic states (11 atoms): 113 s on 16 vCPUs (Intel Xeon).", "r²SCAN+rVV10 single point of the bulk crystal in our DFT code, with a search for lower electronic states (3 atoms): 4 s on 16 vCPUs (AMD EPYC).", "rev-vdW-DF2 single point of the bulk crystal in our DFT code, with a search for lower electronic states (3 atoms): 4 s on 16 vCPUs (AMD EPYC).", "RPBE single point of the bulk crystal in our DFT code, with a search for lower electronic states (3 atoms): 4 s on 16 vCPUs (AMD EPYC).", "HSE06-D3(BJ) single point of the bulk crystal in our DFT code, with a search for lower electronic states (3 atoms): 69 s on 16 vCPUs (AMD EPYC).", "ωB97M-V single point of the bulk crystal in our DFT code, with a search for lower electronic states (3 atoms): 16 s on one H200."]}